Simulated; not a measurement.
{"formula": "Hg2SnSe4", "space_group": "I-4", "property": "surface energy and band edges", "of": {"face": "(1 0 3)", "terminations": ["Se, with Hg at 0.60 Å beneath it as cut", "Hg, with Se at 0.15 Å beneath it as cut"]}, "method": {"name": "r²SCAN+rVV10 on a slab", "program": "dft"}, "notes": ["The cut breaks 4.9 Hg–Se (2.68 Å) and 1.6 Sn–Se (2.55 Å) bonds per nm², for the two new faces together.", "The slab's two sides differ, so its energy and stress are their means, and any pair of numbers is in the order of the terminations.", "The slab is bare and stoichiometric. A learned potential (PET-OMat) chose its cut.", "The values leave out spin–orbit coupling.", "The remaining notes are on the crystal's structure and ground state.", "Without spin–orbit coupling, a narrow gap in r²SCAN+rVV10 of a compound of Sb, Te, Hg or Tl can be too wide as well as too narrow.", "With spin–orbit coupling a gap in r²SCAN+rVV10 is usually too narrow, so it needn't be nearer the real one than the gap without."], "caution": "Some of these results are doubtful; see the notes after them.", "structure": {"cell": {"a": 5.821, "c": 11.62}, "sites": [["Hg", "2a", 0, 0, 0], ["Hg", "2c", 0, 0.5, 0.25], ["Sn", "2b", 0, 0, 0.5], ["Se", "8g", 0.2069, 0.2734, 0.637]], "relaxed_in": "r²SCAN+rVV10", "starting_structure": "a measured one from the Crystallography Open Database", "slab": {"atoms": 42, "thickness_A": 19.3, "surface_cell": {"a": 5.82, "b": 10.88, "gamma": 105.5}}}, "values": {"mean_surface_energy_J_per_m2": null, "ionisation_energy_eV": null, "electron_affinity_eV": null}, "ground_state": {"method": "r²SCAN+rVV10", "program": "dft", "energy_above_hull_meV_per_atom": 12, "magnetic_order": "none"}, "notes_on_the_results": {"notes": ["As cut, the slab has an electric field inside, from a polar cut or from charge that passes between its sides, and it wasn't relaxed. Another termination of this face needn't have one. Such a field tilts a slab's levels, and makes its energy depend on its thickness. So its figures are unreliable, and none is given as a value."], "on_the_method": {"known_error": "None applies, since it gives no value."}}, "run_times": {"this_property": ["The learned potential PET-OMat, first guess at the structure, which DFT may not use (7 atoms): 11 s on 4 vCPUs (AMD EPYC).", "The learned potential PET-OMat, screening and relaxations of candidate slabs, 5 runs (at most 128 atoms): from 60 s (1 face) to 8.6 min (14 faces) on 16 vCPUs (AMD EPYC), summing to 15 min.", "r²SCAN+rVV10 single point, 32 runs: from 21 s (14 atoms, 90 k-points) to 6.3 min (84 atoms, 32 k-points, cell with vacuum) on 16 vCPUs (AMD EPYC), summing to 64 min.", "r²SCAN+rVV10 single point, 3 runs (7 atoms): from 22 s (165 k-points) to 33 s (176 k-points) on 4 vCPUs (AMD EPYC), summing to 82 s.", "r²SCAN+rVV10 relaxation in a fixed cell, 5 runs (8 k-points, cell with vacuum): from 73 s (42 atoms, 6 steps) to 6.0 min (56 atoms, 15 steps) on 16 vCPUs (AMD EPYC), summing to 18 min.", "r²SCAN+rVV10 single point with band energies, 2 runs (cell with vacuum): 3.2 min (56 atoms, 15 k-points, bands at 22 k-points) and 6.1 min (84 atoms, 12 k-points, bands at 17 k-points) on 16 vCPUs (AMD EPYC).", "r²SCAN+rVV10 single point with band energies, 2 runs (7 atoms, bands at 1 k-point): 10 s (75 k-points) and 11 s (5×5×5 k-mesh) on 4 vCPUs (AMD EPYC).", "HSE06 single point with band energies (7 atoms, 75 k-points, bands at 2 k-points): 21 s on 16 vCPUs (AMD EPYC).", "HSE06 single point, 2 runs (6 k-points, cell with vacuum): 4.3 min (42 atoms) and 12 min (56 atoms) on 16 vCPUs (AMD EPYC).", "Together these used 33 vCPU-hours.", "These runs were for 9 cuts of its faces together."]}}